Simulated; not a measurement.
{"material": "amorphous Hf₀.₇Nb₀.₃O₁.₅₆N₀.₃₉ on GaN", "family": "amorphous insulators on GaN and silicon carbide", "design": {"channel": "GaN", "host": "Hf", "guest": "Nb", "share": 0.3, "nitrogen": 0.2}, "what": "one cell of amorphous Hf₀.₇Nb₀.₃O₁.₅₆N₀.₃₉", "formula": "Hf24Nb10N14O52", "method": "Quenched from the melt with the learned potential PET-MAD, which also gave the vibrations, and relaxed with its cell in r²SCAN (our DFT code). The gap with vibrations is from one snapshot, so its difference from the gap at rest is noisy. A gap is at Γ. It passes over one filled level for every 20 anions, and up to as many empty ones that are spread over fewer than ten atoms. The optical permittivity is from r²SCAN in VASP.", "check_against_measurements": {"summary": "Barriers for holes were compared with 18 photoemission values from three groups, mostly of simple oxides on GaN. A change of insulator within one group's values was 0.63 eV off, against 1.03 eV for predicting no change, but among the metal oxides alone it was hardly better than predicting no change. Barriers for electrons failed the same check (1.6 eV off, no better than no change), and oxynitrides, the interface's own dipole and the other properties are unchecked.", "properties": {"barrier for holes": {"bar": "missed, with an error in a change of 0.63 eV, where 0.5 was allowed and predicting no change gives 1.03", "least_change_taken_as_resolved": "0.65 eV"}}, "failed": {"barrier for electrons": "an error in a change of 1.63 eV, against a bar of 0.50 and 1.60 for predicting no change"}}, "known_limit": "Against 12 measured cases on GaN and SiC, ten of this method's conduction edges were within about 0.8 eV, as often high as low. MgO's was about 3 eV too low, and that of an oxide of Al and Ti 1.5 eV too high. So a change in the barrier for electrons between insulators was no better than predicting none.", "caveats": ["By our own rule, a cell is partly crystallised if its cations' strongest Bragg peak is over half a perfect crystal's. Glassy ones have 0.15 to 0.4 of it, and some lie between.", "The hybrid's gaps of these glasses can miss those of real films by about 2 eV either way. Silica's is 9.9 eV against a measured 8.9 (Afanas'ev and Stesmans, 2000), and MgO's barriers on GaN are 2.3 eV for holes and 0.1 for electrons, against a measured 1.2 and 2.8 (Supardan and colleagues, 2019)."], "quench_ps": 14.1, "partly_crystallised": false, "density_g_cm3": 7.691, "optical_permittivity_zz": 5.024, "gap_ev": {"r2scan": 3.136, "hse06": 4.042, "dielectric_dependent_pbe0": 4.381, "dielectric_dependent_pbe0_with_vibrations": 4.021}, "cations": {"Hf": {"anions_around": 6.375, "median_bond_angstrom": 2.124}, "Nb": {"anions_around": 5.9, "median_bond_angstrom": 2.025}}, "largest_force_left_ev_angstrom": 0.042, "structure_from_learned_potential": {"lattice_angstrom": [[11.009, 0.0, 0.0], [0.0, 11.009, 0.0], [0.0, 0.0, 11.009]], "sites_fractional": [["O", 0.8426, 0.4659, 0.6126], ["Hf", 0.2605, 0.7866, 0.8736], ["Hf", 0.3803, 0.5779, 0.9963], ["Hf", 0.7061, 0.9554, 0.8992], ["O", 0.5246, 0.7753, 0.2818], ["O", 0.9071, 0.4458, 0.2926], ["O", 0.924, 0.7735, 0.644], ["Hf", 0.098, 0.9837, 0.399], ["Hf", 0.0375, 0.9613, 0.878], ["Nb", 0.1726, 0.5599, 0.242], ["O", 0.9705, 0.0412, 0.5094], ["N", 0.076, 0.7843, 0.833], ["Hf", 0.2714, 0.1401, 0.7811], ["Nb", 0.9089, 0.424, 0.7692], ["O", 0.9288, 0.8322, 0.0045], ["O", 0.7949, 0.7945, 0.228], ["O", 0.8105, 0.599, 0.0639], ["O", 0.0507, 0.3778, 0.6367], ["Hf", 0.4021, 0.3022, 0.097], ["N", 0.9998, 0.073, 0.0248], ["Nb", 0.4029, 0.0098, 0.0003], ["Hf", 0.7962, 0.6504, 0.6234], ["O", 0.1953, 0.1543, 0.4843], ["O", 0.1472, 0.8679, 0.5446], ["N", 0.0632, 0.5526, 0.0692], ["O", 0.5263, 0.9615, 0.4506], ["O", 0.5574, 0.6163, 0.458], ["O", 0.4471, 0.7838, 0.6079], ["O", 0.0112, 0.3155, 0.8957], ["Hf", 0.6807, 0.1346, 0.1351], ["N", 0.5298, 0.3938, 0.9703], ["O", 0.4289, 0.2099, 0.4729], ["Nb", 0.549, 0.2905, 0.3661], ["O", 0.5314, 0.612, 0.0942], ["O", 0.8803, 0.2358, 0.7164], ["N", 0.6936, 0.151, 0.9322], ["N", 0.5373, 0.3853, 0.2127], ["Hf", 0.1519, 0.1379, 0.1178], ["O", 0.4919, 0.1391, 0.0941], ["O", 0.6819, 0.5711, 0.248], ["N", 0.5438, 0.9314, 0.806], ["O", 0.9497, 0.281, 0.445], ["Hf", 0.6434, 0.7725, 0.1171], ["O", 0.7767, 0.3053, 0.1323], ["O", 0.8527, 0.5971, 0.801], ["O", 0.03, 0.8943, 0.2632], ["Hf", 0.3672, 0.0398, 0.4893], ["O", 0.6196, 0.1519, 0.3065], ["O", 0.4434, 0.1616, 0.8641], ["Hf", 0.3454, 0.8242, 0.205], ["O", 0.2391, 0.6775, 0.7213], ["N", 0.3055, 0.2391, 0.2488], ["Nb", 0.5533, 0.7983, 0.4831], ["N", 0.1543, 0.4323, 0.3672], ["O", 0.8525, 0.6203, 0.4487], ["O", 0.0875, 0.5888, 0.573], ["O", 0.413, 0.4251, 0.407], ["N", 0.3156, 0.6475, 0.2832], ["N", 0.253, 0.9726, 0.8981], ["Hf", 0.0158, 0.1863, 0.5976], ["N", 0.272, 0.7192, 0.0468], ["O", 0.431, 0.6899, 0.8547], ["O", 0.2519, 0.2351, 0.9914], ["O", 0.0635, 0.3082, 0.128], ["O", 0.073, 0.1347, 0.2815], ["Hf", 0.8988, 0.9412, 0.1527], ["Hf", 0.9563, 0.6595, 0.9447], ["Hf", 0.6779, 0.4581, 0.0904], ["Nb", 0.2703, 0.3015, 0.3961], ["N", 0.7071, 0.9547, 0.0843], ["Hf", 0.8755, 0.1879, 0.8933], ["Nb", 0.0931, 0.7477, 0.6445], ["O", 0.6825, 0.8031, 0.5943], ["Hf", 0.8601, 0.6244, 0.2639], ["O", 0.6468, 0.3754, 0.4668], ["Hf", 0.4927, 0.5658, 0.2942], ["O", 0.2672, 0.478, 0.8853], ["O", 0.6261, 0.5993, 0.6932], ["Hf", 0.537, 0.4751, 0.592], ["O", 0.6741, 0.7668, 0.913], ["O", 0.3404, 0.0324, 0.6594], ["Hf", 0.9335, 0.2646, 0.258], ["N", 0.4729, 0.8718, 0.0625], ["O", 0.8645, 0.008, 0.8245], ["O", 0.2846, 0.4553, 0.1116], ["O", 0.8409, 0.1029, 0.2284], ["O", 0.2862, 0.9321, 0.3589], ["O", 0.2531, 0.299, 0.7114], ["Nb", 0.5789, 0.2709, 0.8575], ["O", 0.088, 0.0933, 0.752], ["O", 0.0537, 0.5183, 0.8354], ["O", 0.044, 0.6521, 0.2974], ["Hf", 0.9794, 0.4658, 0.4706], ["Nb", 0.5548, 0.7703, 0.7669], ["Hf", 0.2096, 0.4798, 0.7031], ["O", 0.2836, 0.999, 0.1332], ["O", 0.3711, 0.4978, 0.634], ["O", 0.5804, 0.3314, 0.703], ["O", 0.7836, 0.3705, 0.8806], ["Nb", 0.1256, 0.4175, 0.9892]]}, "structure_after_r2scan": {"lattice_angstrom": [[10.939, -0.144, 0.07], [-0.144, 10.826, -0.159], [0.07, -0.159, 11.383]], "sites_fractional": [["O", 0.8455, 0.4741, 0.6191], ["Hf", 0.2828, 0.7945, 0.8492], ["Hf", 0.3723, 0.6028, 0.0242], ["Hf", 0.7019, 0.9542, 0.896], ["O", 0.5428, 0.7545, 0.3193], ["O", 0.8979, 0.4476, 0.3051], ["O", 0.9428, 0.7835, 0.634], ["Hf", 0.0884, 0.9914, 0.3979], ["Hf", 0.0505, 0.9588, 0.8799], ["Nb", 0.1538, 0.527, 0.217], ["O", 0.9591, 0.0287, 0.5119], ["N", 0.0969, 0.7862, 0.8138], ["Hf", 0.2721, 0.1529, 0.8074], ["Nb", 0.9097, 0.4235, 0.7663], ["O", 0.9563, 0.8248, 0.0031], ["O", 0.8002, 0.7998, 0.2364], ["O", 0.8291, 0.5893, 0.0715], ["O", 0.0563, 0.3736, 0.6338], ["Hf", 0.4145, 0.294, 0.0676], ["N", 0.9994, 0.0755, 0.0269], ["Nb", 0.4124, 0.9703, 0.0183], ["Hf", 0.8032, 0.6649, 0.6379], ["O", 0.1793, 0.1485, 0.4944], ["O", 0.177, 0.8959, 0.5562], ["N", 0.0884, 0.5499, 0.0517], ["O", 0.5012, 0.9523, 0.4692], ["O", 0.4975, 0.6114, 0.4756], ["O", 0.4656, 0.8031, 0.6435], ["O", 0.0012, 0.3236, 0.9092], ["Hf", 0.6859, 0.1305, 0.1291], ["N", 0.5546, 0.404, 0.9773], ["O", 0.4035, 0.1922, 0.4474], ["Nb", 0.5227, 0.276, 0.3446], ["O", 0.5462, 0.629, 0.096], ["O", 0.8795, 0.2342, 0.7188], ["N", 0.6954, 0.146, 0.9281], ["N", 0.5286, 0.3834, 0.2054], ["Hf", 0.1504, 0.1441, 0.1224], ["O", 0.4943, 0.1226, 0.08], ["O", 0.6801, 0.5703, 0.2607], ["N", 0.5122, 0.8973, 0.8835], ["O", 0.9396, 0.2754, 0.4515], ["Hf", 0.6257, 0.7864, 0.1643], ["O", 0.7777, 0.3033, 0.1349], ["O", 0.8528, 0.5972, 0.8081], ["O", 0.0401, 0.9006, 0.2521], ["Hf", 0.3425, 0.0297, 0.5123], ["O", 0.607, 0.1412, 0.2883], ["O", 0.4432, 0.2104, 0.8799], ["Hf", 0.2895, 0.831, 0.207], ["O", 0.2632, 0.6802, 0.6957], ["N", 0.3108, 0.2388, 0.2276], ["Nb", 0.551, 0.7921, 0.4875], ["N", 0.1378, 0.4196, 0.3593], ["O", 0.8677, 0.6236, 0.4612], ["O", 0.0954, 0.591, 0.5721], ["O", 0.3888, 0.4145, 0.3895], ["N", 0.3127, 0.6281, 0.2288], ["N", 0.2574, 0.9811, 0.8942], ["Hf", 0.0085, 0.1789, 0.599], ["N", 0.2896, 0.7699, 0.0223], ["O", 0.4509, 0.6597, 0.8663], ["O", 0.2386, 0.2339, 0.9908], ["O", 0.0674, 0.3236, 0.1422], ["O", 0.083, 0.149, 0.2937], ["Hf", 0.9053, 0.9371, 0.1436], ["Hf", 0.963, 0.6461, 0.9542], ["Hf", 0.685, 0.4626, 0.1031], ["Nb", 0.2494, 0.2837, 0.3723], ["N", 0.7145, 0.9404, 0.071], ["Hf", 0.8821, 0.1824, 0.8918], ["Nb", 0.1102, 0.7597, 0.6391], ["O", 0.7058, 0.7914, 0.5364], ["Hf", 0.8563, 0.6308, 0.2886], ["O", 0.6171, 0.3672, 0.4513], ["Hf", 0.4796, 0.558, 0.3001], ["O", 0.2701, 0.53, 0.8835], ["O", 0.6186, 0.6001, 0.6759], ["Hf", 0.5265, 0.4587, 0.584], ["O", 0.7206, 0.7971, 0.7843], ["O", 0.3594, 0.0813, 0.6739], ["Hf", 0.9339, 0.2706, 0.263], ["N", 0.462, 0.8801, 0.1507], ["O", 0.873, 0.002, 0.8315], ["O", 0.2927, 0.4388, 0.0829], ["O", 0.8434, 0.0994, 0.2237], ["O", 0.268, 0.9364, 0.3586], ["O", 0.2142, 0.3302, 0.7966], ["Nb", 0.6012, 0.2903, 0.8567], ["O", 0.0886, 0.1001, 0.7571], ["O", 0.0545, 0.5184, 0.8264], ["O", 0.0477, 0.6461, 0.272], ["Hf", 0.9807, 0.4626, 0.478], ["Nb", 0.553, 0.7475, 0.7695], ["Hf", 0.2098, 0.4925, 0.7024], ["O", 0.2569, 0.9946, 0.1246], ["O", 0.3577, 0.4349, 0.6261], ["O", 0.589, 0.3405, 0.7035], ["O", 0.7827, 0.3686, 0.8742], ["Nb", 0.1522, 0.4068, 0.9578]]}, "run_times": ["r²SCAN and HSE06 on the channel's crystal in our DFT code (4 atoms): 11 s on 16 vCPUs (Intel Xeon).", "melt, quench and vibrations of the glass with PET-MAD, 6 runs (100 atoms): 852 to 2,712 s each on 4 vCPUs (AMD EPYC, Intel Xeon).", "r²SCAN relaxation of the glass in our DFT code, 6 runs (100 atoms): 165 to 1,984 s each on 16 vCPUs (AMD EPYC, Intel Xeon).", "levels of the glass in our DFT code, once with HSE06 and twice with dielectric-dependent PBE0, 6 runs (100 atoms): 348 to 822 s each on 16 vCPUs (AMD EPYC, Intel Xeon).", "melt and quench of the insulator on the channel with PET-MAD, 10 runs (283 atoms): 808 to 1,957 s each on 16 vCPUs (AMD EPYC, Intel Xeon).", "r²SCAN relaxation of the stack in our DFT code, 10 runs (373 atoms): 467 to 1,221 s each on 16 vCPUs (Intel Xeon)."]}